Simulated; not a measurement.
{"formula": "LaAlO3", "space_group": "Imma", "property": "band gap under pressure", "method": {"name": "r²SCAN, from cells of slightly less and more volume with the shape and atoms relaxed, at 0 K", "program": "dft", "known_error": "In our tests of r²SCAN on nine mostly stiff crystals without moments, the gap's dE/d ln V was on average 1.0 eV from the measured one and its dE/dP 7 meV per GPa, though a soft crystal's error per GPa can be many times that."}, "notes": ["The remaining notes are on the crystal's structure and ground state.", "The gap in r²SCAN is typically 20 to 30% too narrow, by our tests."], "caution": "Some of these results are doubtful; see the notes after them.", "structure": {"cell": {"a": 5.36, "b": 7.572, "c": 5.374}, "sites": [["La", "4e", 0, 0.25, 0.4993], ["Al", "4a", 0, 0, 0], ["O", "4e", 0, 0.25, 0.9641], ["O", "8g", 0.25, 0.0183, 0.25]], "relaxed_in": "r²SCAN", "starting_structure": "a calculated one from the Materials Project"}, "values": {"gap_slope_with_pressure_meV_per_GPa": -1.0, "gap_slope_with_log_volume_eV": 0.21, "least_direct_gap_slope_with_log_volume_eV": 0.9, "hydrostatic_bulk_modulus_GPa": 201}, "measured": ["The measured bulk modulus is 190 GPa, for the crystal whose published structure has space group R-3c (quoted by Tsujimoto et al., Scientific Reports, 2016).", "Crystals usually soften as they warm, so a modulus that is measured at room temperature tends to lie below the true one at 0 K.", "Measured on LaAlO3 (R-3c): bulk modulus 195.8 GPa (average of Carpenter et al.'s measured elastic constants)."], "ground_state": {"method": "r²SCAN", "program": "dft", "energy_above_hull_meV_per_atom": 0, "band_gap_eV": 4.23, "magnetic_order": "none"}, "notes_on_the_results": {"notes": ["With 2% less and more volume (steps of 0.02 in ln V), and the shape and atoms relaxed, the pressure changes by +4.19 and −3.84 GPa, which is a bulk modulus of 201 GPa. Each 1% of volume changes a by 0.33%, b by 0.33% and c by 0.34%.", "The r²SCAN gap changes by −4 meV when squeezed and by +4 meV when stretched, so dE/d ln V is 0.21 eV and dE/dP is −1.0 meV per GPa.", "The least direct gap changes by −19 meV when squeezed and by +17 meV when stretched, so its dE/d ln V is 0.90 eV and its dE/dP is −4.5 meV per GPa.", "Its elastic constants didn't settle whether the structure is mechanically stable, and these results are for it with its symmetry kept.", "A slope of under 1 eV in the volume is within the method's error, so even its sign is unsure."]}, "run_times": {"this_property": ["r²SCAN relaxation in a fixed cell, 6 runs (10 atoms, 7×7×7 k-mesh): from 5 s (1 step) to 14 s (5 steps) on 16 vCPUs (AMD EPYC), summing to 52 s.", "r²SCAN single point with band energies, 3 runs (10 atoms): from 7 s (72 k-points, bands at 55 k-points) to 9 s (108 k-points, bands at 55 k-points) on 4 vCPUs (AMD EPYC), summing to 24 s.", "Together these used 15 vCPU-minutes."]}}